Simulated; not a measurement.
{"formula": "Y6RuZn5", "space_group": "Cmmm", "property": "plasma frequency and Fermi velocity", "method": {"name": "r²SCAN", "program": "The DFT code and BoltzTraP2 26.3.1", "known_error": "In our tests on 28 metals, its plasma frequencies missed the measured ones by 13% in the median and were mostly too high, most of all in the magnets Fe and FeSn, at 1.7 and 2.6 times the measured."}, "notes": ["BoltzTraP2 interpolated the bands from 972 irreducible k-points. The sums over the Fermi surface are at 300 K, without spin–orbit coupling. The plasma frequency is Drude's, unscreened. All electrons are taken to have one mean free path λ, which isn't calculated. Correlations that make electrons heavier are left out."], "values": {"plasma_frequency_eV": 3.03, "rms_fermi_velocity_1e5_m_per_s": 3.68, "resistivity_times_mean_free_path_1e-16_ohm_m2": 21.1, "lowest_plasma_frequency_eV": 2.73, "highest_plasma_frequency_eV": 3.43, "resistivity_times_mean_free_path_along_best_axis_1e-16_ohm_m2": 16.4, "resistivity_times_mean_free_path_along_worst_axis_1e-16_ohm_m2": 25.8}, "structure": {"cell": {"a": 4.984, "b": 14.928, "c": 7.103}, "sites": [["Y", "4k", 0, 0, 0.2404], ["Y", "8n", 0, 0.3384, 0.2441], ["Ru", "2b", 0.5, 0, 0], ["Zn", "2c", 0.5, 0, 0.5], ["Zn", "4i", 0, 0.1707, 0], ["Zn", "4j", 0, 0.1676, 0.5]], "relaxed_in": "r²SCAN", "starting_structure": "a calculated one from the Alexandria database"}, "ground_state": {"method": "r²SCAN", "program": "dft", "energy_above_hull_meV_per_atom": 0, "magnetic_order": "none"}, "notes_on_the_results": {"notes": ["The plasma frequency is 3.43 eV along a, 2.88 along c and 2.73 along b, with a root mean square of 3.03. On their own k-mesh, these sums have 0.57 states per eV and atom at the Fermi level.", "The resistivity times λ is 16.4 × 10⁻¹⁶ Ω m² along a, 23.6 along c and 25.8 along b, with a harmonic mean of 21.1."]}, "run_times": {"this_property": ["r²SCAN single point with band energies, 7 runs (12 atoms, 162 k-points): from 7 s (bands at 70 k-points) to 37 s (bands at 972 k-points) on 16 vCPUs (AMD EPYC), summing to 2.3 min.", "BoltzTraP2, band interpolation and Boltzmann transport, 4 runs (12 atoms, 7 bands): from 3 s (70 irreducible k-points) to 8 s (972 irreducible k-points) on 4 vCPUs (AMD EPYC), summing to 17 s.", "Together these used 38 vCPU-minutes."]}}